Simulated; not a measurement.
{"formula": "Li2MgN2H2", "space_group": "Pbcn", "property": "electric field gradients and quadrupole couplings", "method": {"name": "r²SCAN", "program": "dft", "known_error": "In our tests on 74 crystals, 83 quadrupole couplings of various elements lay typically 10% from the measured ones, and within 25% four times in five, though small ones can be far off."}, "notes": ["The gradients are for atoms at rest. Vzz is the tensor's principal value of largest size. A coupling is the size of eQVzz/h, for the isotope's tabulated quadrupole moment Q (Stone, IAEA, INDC(NDS)-0833, 2021). A site's number counts its element's sites in the structure's order.", "Our tests had no ²H, and no ¹⁴N in a molecule. Where water or a CH₃, NH₃ or NH₄ group turns, a measured coupling is an average, and can be far smaller.", "The remaining notes are on the crystal's structure and ground state.", "The gap in r²SCAN is typically 20 to 30% too narrow, by our tests."], "structure": {"cell": {"a": 5.069, "b": 9.612, "c": 5.161}, "sites": [["Li", "4c", 0, 0.0109, 0.25], ["Li", "4c", 0, 0.2538, 0.25], ["Mg", "4c", 0, 0.7378, 0.25], ["N", "8d", 0.2277, 0.1408, 0.0024], ["H", "8d", 0.1638, 0.4442, 0.4469]], "relaxed_in": "r²SCAN", "starting_structure": "a calculated one from the Materials Project"}, "values": {"sites": {"Li1": {"Vzz_1e21_V_per_m2": 0.159, "asymmetry": 0.62, "isotope": "7Li", "quadrupole_coupling_size_MHz": 0.154, "highest_NQR_line_MHz": 0.082}, "Li2": {"Vzz_1e21_V_per_m2": -0.095, "asymmetry": 0.73, "isotope": "7Li", "quadrupole_coupling_size_MHz": 0.092, "highest_NQR_line_MHz": 0.05}, "Mg": {"Vzz_1e21_V_per_m2": -1.33, "asymmetry": 0.53, "isotope": "25Mg", "quadrupole_coupling_size_MHz": 6.41, "highest_NQR_line_MHz": 1.83}, "N": {"Vzz_1e21_V_per_m2": 5.9, "asymmetry": 0.13, "Vzz_axis": "towards a neighbouring H", "isotope": "14N", "quadrupole_coupling_size_MHz": 2.92, "highest_NQR_line_MHz": 2.28}, "H": {"Vzz_1e21_V_per_m2": 3.79, "asymmetry": 0.03, "isotope": "2H", "quadrupole_coupling_size_MHz": 0.262, "highest_NQR_line_MHz": 0.199}}}, "ground_state": {"method": "r²SCAN", "program": "dft", "energy_above_hull_meV_per_atom": 0, "magnetic_order": "none"}, "notes_on_the_results": {"notes": ["Among the atoms of N, Vzz lies along 4 different directions.", "By Löwdin's projections, N's p orbital along the axis of Vzz holds 1.38 electrons, and the two across it 1.76 each on average. These counts move charge from anions to cations, so they compare only between sites with like neighbours, and to about 0.03 electron. In our tests such counts followed large changes of a gradient, but not always those of about 10%."]}, "run_times": {"this_property": ["r²SCAN single point with electric field gradients (28 atoms, 150 k-points): 5 s on 16 vCPUs (Intel Xeon).", "r²SCAN single point (28 atoms, 150 k-points): 5 s on 16 vCPUs (AMD EPYC).", "Together these used 2.7 vCPU-minutes."]}}